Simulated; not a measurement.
{"formula": "LiInSe2", "space_group": "Pna2_1", "property": "point defect", "of": {"defect": "N on Se's site", "site": ["Se", "4a", 0.0811, 0.6307, 0.3823]}, "method": {"name": "HSE06 supercell at one k-point, with the atoms held where r²SCAN+rVV10 left them after a search in PBEsol, and corrected for its size", "program": "VASP 6.6.1, with our DFT code for the band gap and the permittivities, and pydefect 0.10.1 for the correction", "known_error": "Only two deep acceptors' levels were checked, which were 0.06 and 0.13 eV deeper than measured; it binds localised holes less deeply than our study in r²SCAN, by up to 2 eV in the widest gaps."}, "notes": ["Charges from +3 to −1 were calculated, in a supercell of 48 atoms whose images lie 9.9 Å apart. There, at one mean-value k-point, away from Γ, VASP relaxed 21 defect structures with PBEsol, and then, with r²SCAN+rVV10, the best at each charge that the defect held. A relaxation stops, often at its first step in the second functional, once it is predicted to gain under 4 meV more in the first or 8 meV in the second, and that gain is counted. One that runs out of steps may have up to 50 meV left. The size correction (after Kumagai and Oba) uses a static permittivity of 7.5 to 8.4 by axis. Of two sites it is on the one that is lowest at a charge of −1, by 0.03 eV in PBEsol. Its other charges were started only there, and on another site its levels may differ.", "VASP then ran HSE06 on six of the defect's structures and on the perfect cell, with the atoms held. Those are the states that were stable in r²SCAN or might become so, and the hybrid hasn't tested any other charge. The valence-band top is the perfect cell's highest level, moved by r²SCAN's step from its k-point to the true top, and the gap of 2.7 eV is HSE06's by our DFT code.", "Only the nearest neighbours are listed, so longer bonds may be left out.", "The remaining notes are on the crystal's structure and ground state.", "The gap in r²SCAN+rVV10 is typically 20 to 30% too narrow, by our tests."], "caution": "Some of these results are doubtful; see the notes after them.", "structure": {"cell": {"a": 7.22, "b": 8.419, "c": 6.824}, "sites": [["Li", "4a", 0.0872, 0.1233, 0], ["In", "4a", 0.0802, 0.6257, 0.0019], ["Se", "4a", 0.0811, 0.6307, 0.3823], ["Se", "4a", 0.0824, 0.121, 0.3722]], "relaxed_in": "r²SCAN+rVV10", "starting_structure": "a calculated one from the Materials Project"}, "values": {"host_band_gap_eV": 2.66, "stable_charges": [3, 0, -1], "transition_levels": [{"charges": "+3/0", "above_valence_band_eV": 0.34, "below_conduction_band_eV": 2.31}, {"charges": "0/-1", "above_valence_band_eV": 0.86, "below_conduction_band_eV": 1.8}]}, "ground_state": {"method": "r²SCAN+rVV10", "program": "our DFT code", "energy_above_hull_meV_per_atom": 0, "magnetic_order": "none"}, "notes_on_the_results": {"notes": ["As the Fermi level rises through the gap, the defect's charge goes from +3 to 0, then −1. (+3/0) lies 0.34 eV above the valence-band top and 2.31 eV below the conduction-band bottom. It takes more than one electron at once (negative U), and there the charge +2 lies 0.10 eV higher and +1 lies 0.27 eV higher. (0/−1) lies 0.86 eV above the valence-band top and 1.80 eV below the conduction-band bottom.", "Counting from the valence-band top, the study from r²SCAN+rVV10's energies, in the same gap, has (+3/0) unsettled at 0.13 eV; (0/−1) at 1.00 eV. That study's energy at a charge of 0 isn't plain r²SCAN's, whose self-interaction tends to spread a carrier. The trapped hole's energy is taken from its orbital, as calculated in the same structure without that carrier.", "At a charge of −1, it has 2 Li at 1.99 Å and 2 In at 2.10 Å, where Se had 2 Li at 2.53 Å and 2 In at 2.59 Å. At a charge of 0, with one unpaired electron and 81% of the atoms' spin on one N, it has 2 Li at 2.16 to 2.18 Å and 2 In at 2.17 Å, where Se had 2 Li at 2.53 Å and 2 In at 2.59 Å, and lies 0.3 Å off the site. At a charge of +3, it has 1 Se at 1.78 Å, 2 Li at 2.07 Å and 1 In at 2.19 Å, where Se had 2 Li at 2.53 Å and 2 In at 2.59 Å (of which 1 In is now 4.75 Å away), and lies 0.8 Å off the site, and one Se atom has moved 2.0 Å towards the defect's site, and two Se have formed a bond of 2.62 Å.", "With self-interaction taken out, the study in r²SCAN traps a hole 1.00 eV from the valence-band top, at a charge of 0. Methods can differ by half an eV or more on such a carrier, even on one structure.", "HSE06 often makes so wide a gap too narrow, by a few tenths of an eV or, in the widest, by over 2 eV, so levels may lie further from one edge or both than is given, and one just inside the true gap may be missed.", "Another form of this crystal is 1 meV per atom lower, so this one may be unstable to a distortion that this supercell can't hold."]}, "run_times": {"this_property": ["Our DFT code, r²SCAN single point, 2 runs (16 atoms): 13 s (24 k-points) and 29 s (96 k-points) on 4 vCPUs (Intel Xeon 6975P-C).", "Our DFT code, r²SCAN single point with band energies, 3 runs (16 atoms): from 15 s (24 k-points, bands at 4 k-points) to 53 s (54 k-points, bands at 4 k-points) on 4 vCPUs (Intel Xeon), summing to 2.0 min.", "Our DFT code, HSE06 single point (16 atoms, 36 k-points): 1.8 min on 16 vCPUs (AMD EPYC).", "Our DFT code, r²SCAN DFPT Γ-point phonons, permittivity and Born charges with their ground state (16 atoms, 36 k-points, further k-points of its own for the field's response): 73 s on 16 vCPUs (AMD EPYC).", "pydefect, finite-size charge corrections, 33 runs: 1 to 4 s each on 4 vCPUs, summing to 79 s.", "Its runs, timed or not, include those on the perfect crystal, and the semilocal search for the defect's structures."]}}